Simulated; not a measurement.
{"material": "amorphous SiO₂/largely crystalline HfO₂ with an oxide layer of 50% Ba and 50% Mg", "family": "dipole layers between amorphous silica and largely crystalline hafnia", "design": {"dopant": "Ba", "codopant": "Mg", "share": 50}, "added_cations_1e14_per_cm2": {"Ba": 3.63, "Mg": 3.63}, "method": "Learned potentials made this structure. NEP89 quenched the two films, and PET-MAD relaxed them, and then, with every mass set to 25 u, melted the middle of the stack at 5000 K, held it at 3200 K for 4.5 ps, cooled it to 1400 K in 9 ps and then to 100 K, and relaxed it. r²SCAN at 500 eV (PAW, Γ point, dipole correction) then relaxed it for up to 12 steps, towards 0.12 eV/Å. Atoms tagged 0 stayed where the potentials put them, and those tagged 2 moved as one body. The undoped stacks' and crystalline oxides' values were calculated beforehand in the DFT code, with the same PAW files. A threshold shift is the vacuum step of a blank, which is the same stack with a layer of HfO₂, less this stack's.", "check_against_measurements": "This method missed its check: for six elements, differences between mean shifts were 0.32 V off, where 0.25 was allowed and predicting no change gives 0.44. That supports a large change's direction, and not its size. The other quantities are unchecked. No measured shift was compared for Ba.", "limits": "There is no silicon channel, gate metal or fixed charge, and the layer was put at the interface by hand. The potentials have no explicit long-range electrostatics. PET-MAD's energies favour large dipoles more than r²SCAN's do, so it probably exaggerates differences between layers. The slab's free faces can set its gap. The melt's height is fixed by an assumed volume for each oxide, which the added thickness mostly repeats.", "note": "This is one small glass. Its step scatters from glass to glass by 0.6 to 1.2 V, depending on the layer, so only the mean of many is a prediction. A state's shares are as the DFT code divides it among the atoms, and another division would give other shares.", "zero_of_the_shifts": "The blank only adds HfO₂ to HfO₂, which should shift nothing, yet its vacuum step lies 0.26 ± 0.05 V from that of the stack with no layer, for an unknown cause. So the zero of these shifts is unsure by about that much, and those from the blank were mostly more negative than the measured ones.", "threshold_shift_of_all_cells_V": {"mean": -0.983, "standard_error": 0.074, "cells": 128, "mean_from_the_stack_with_no_layer": -0.718}, "r2SCAN": {"vacuum_step_hafnia_less_silica_eV": -0.543, "slab_gap_eV": 3.837, "highest_filled_state_shares": {"O": 0.94, "Si": 0.0, "Hf": 0.04, "Ba": 0.02, "Mg": 0.0}, "lowest_empty_state_shares": {"O": 0.59, "Si": 0.06, "Hf": 0.23, "Ba": 0.07, "Mg": 0.05}, "threshold_shift_V": -0.512, "largest_force_left_eV_per_angstrom": 0.111, "dopants": {"Ba": {"effective_coordination_number": 5.11, "oxygen_bond_angstrom": 2.691, "share_of_its_oxygens_on_Si": 0.41, "share_of_its_oxygens_on_Hf": 0.65}, "Mg": {"effective_coordination_number": 3.88, "oxygen_bond_angstrom": 2.011, "share_of_its_oxygens_on_Si": 0.47, "share_of_its_oxygens_on_Hf": 0.53}}, "Si_O_Si_bridges": 43, "oxygens_on_one_Si": 10, "O_O_bonds": 0}, "structure_from_the_learned_potentials": {"cell_angstrom": [10.5, 10.5, 29.0], "elements": "O Si O O O Si Si Si Si O O Si O O Si O O Si O O O Si O O O O O Si Si Si O O O O O Si O Si O Si O O O Si Si O O O Si Si O O Si O Si O O O O O O Si O O Si O O O O O O Si Hf O O Hf O Hf O Hf O O Hf O Hf O O O O O Hf Hf Hf O O Hf O O O Hf O Hf O Hf O O O O Hf Hf Hf Hf O Hf O O O Hf O O O O O Hf O Hf O O O O Hf O O O O Hf O O O O O Hf O O O O Ba Ba Mg O Mg O Mg Ba O Mg O O Ba O", "tags": "0001011010000111101011011110001101000101110000011001111010000110010101112222112111222211111122212211222211112211122221122121221111122111212222111111111111111111", "positions_angstrom": [[9.705, 2.914, 5.356], [5.353, 4.503, 6.767], [2.316, 9.972, 5.881], [6.888, 3.496, 10.579], [0.91, 6.389, 7.696], [9.52, 2.565, 13.545], [8.772, 0.262, 15.393], [0.956, 6.766, 6.097], [5.09, 6.364, 11.94], [6.154, 0.969, 7.962], [7.594, 1.298, 5.794], [10.492, 2.656, 8.506], [0.578, 3.699, 7.411], [7.066, 7.621, 10.284], [4.341, 2.057, 11.615], [1.924, 7.371, 10.042], [2.259, 10.087, 10.246], [9.18, 1.547, 6.133], [4.434, 1.567, 10.045], [6.654, 5.392, 6.387], [1.686, 4.03, 12.08], [8.593, 10.378, 10.328], [1.204, 1.643, 8.884], [7.503, 9.78, 11.504], [9.647, 7.251, 10.183], [8.55, 1.129, 16.77], [8.744, 3.104, 12.241], [7.882, 5.614, 7.393], [3.874, 9.891, 6.417], [2.011, 6.292, 8.882], [5.754, 5.941, 13.308], [5.636, 5.707, 10.541], [5.508, 2.968, 6.25], [3.457, 6.035, 11.871], [10.183, 0.298, 5.783], [0.75, 9.684, 6.346], [4.953, 0.424, 5.715], [8.421, 7.796, 9.395], [9.308, 1.839, 7.731], [2.879, 4.668, 11.17], [10.217, 10.426, 10.475], [2.307, 4.865, 9.649], [0.666, 5.363, 5.274], [6.073, 1.426, 6.397], [3.725, 6.947, 6.58], [9.153, 5.271, 6.548], [5.13, 4.514, 8.388], [2.135, 3.183, 14.55], [1.809, 2.688, 13.03], [10.303, 4.247, 6.09], [4.221, 5.457, 6.122], [9.736, 3.275, 9.821], [1.021, 0.058, 9.399], [0.413, 1.879, 13.051], [6.294, 4.599, 9.565], [3.804, 10.355, 7.981], [2.942, 1.696, 12.424], [2.442, 7.147, 5.644], [4.506, 8.368, 6.342], [0.769, 9.697, 7.979], [0.193, 8.203, 5.88], [6.282, 8.849, 10.889], [5.308, 9.658, 9.818], [7.91, 7.113, 8.043], [4.909, 0.551, 8.931], [5.132, 8.067, 11.779], [7.689, 4.542, 8.614], [4.139, 3.658, 11.34], [3.37, 6.848, 8.176], [7.4, 9.931, 15.116], [8.362, 9.422, 9.049], [8.391, 2.868, 10.678], [0.869, 6.571, 23.287], [0.861, 2.569, 21.719], [0.869, 5.094, 21.903], [4.367, 1.317, 23.3], [7.989, 9.342, 17.981], [4.341, 9.333, 19.447], [2.619, 5.42, 23.72], [0.571, 2.471, 19.514], [6.053, 3.928, 20.052], [1.086, 6.207, 14.534], [6.117, 3.98, 22.193], [6.119, 0.169, 23.726], [0.866, 1.314, 23.299], [7.865, 10.348, 21.905], [6.2, 9.004, 20.095], [2.558, 3.432, 19.994], [4.456, 8.765, 17.593], [2.748, 5.102, 16.447], [5.996, 5.064, 18.259], [4.703, 2.339, 19.562], [7.868, 6.57, 23.29], [4.364, 7.818, 21.712], [0.867, 10.349, 21.898], [0.869, 4.65, 15.565], [2.616, 2.611, 23.674], [7.862, 2.57, 21.714], [7.74, 3.973, 17.914], [0.362, 7.789, 15.8], [6.12, 7.86, 23.667], [7.867, 1.319, 23.298], [4.368, 10.345, 21.911], [2.617, 3.978, 22.198], [9.595, 3.89, 20.017], [3.794, 0.647, 19.0], [2.51, 8.948, 20.084], [9.702, 9.205, 20.026], [6.117, 9.232, 22.195], [9.616, 9.235, 22.184], [9.759, 10.464, 18.06], [2.698, 4.734, 18.457], [0.386, 8.719, 17.768], [4.368, 6.565, 23.295], [2.611, 7.863, 23.665], [9.61, 2.614, 23.676], [7.863, 7.82, 21.705], [0.831, 7.876, 19.53], [0.707, 3.992, 17.98], [9.618, 5.425, 23.717], [4.367, 5.094, 21.904], [4.267, 6.056, 18.794], [9.618, 7.865, 23.655], [3.643, 7.04, 16.942], [4.364, 2.566, 21.714], [2.616, 9.231, 22.19], [5.373, 6.003, 16.444], [2.409, 8.171, 15.812], [9.693, 6.671, 19.586], [9.826, 3.678, 14.652], [7.973, 8.115, 19.512], [9.619, 0.17, 23.715], [6.118, 5.419, 23.718], [1.942, 6.643, 18.392], [9.396, 1.374, 19.478], [9.309, 5.13, 18.363], [2.613, 0.168, 23.718], [7.43, 6.462, 18.497], [7.867, 5.097, 21.902], [0.87, 7.819, 21.701], [6.114, 2.611, 23.669], [9.616, 3.982, 22.199], [1.039, 1.099, 18.146], [4.395, 3.547, 17.962], [8.048, 1.361, 10.241], [5.392, 1.372, 15.716], [0.525, 7.668, 12.142], [2.83, 0.328, 16.412], [6.378, 0.85, 14.102], [10.198, 10.079, 15.781], [6.633, 0.703, 17.144], [9.603, 7.948, 14.365], [3.364, 8.636, 9.8], [4.718, 3.84, 14.92], [8.6, 1.331, 14.118], [7.835, 2.597, 19.636], [6.335, 1.473, 18.949], [10.04, 6.015, 16.643], [7.28, 7.323, 15.002], [5.523, 1.645, 12.581]]}, "structure_after_r2SCAN": {"cell_angstrom": [10.5, 10.5, 29.0], "elements": "O Si O O O Si Si Si Si O O Si O O Si O O Si O O O Si O O O O O Si Si Si O O O O O Si O Si O Si O O O Si Si O O O Si Si O O Si O Si O O O O O O Si O O Si O O O O O O Si Hf O O Hf O Hf O Hf O O Hf O Hf O O O O O Hf Hf Hf O O Hf O O O Hf O Hf O Hf O O O O Hf Hf Hf Hf O Hf O O O Hf O O O O O Hf O Hf O O O O Hf O O O O Hf O O O O O Hf O O O O Ba Ba Mg O Mg O Mg Ba O Mg O O Ba O", "tags": "0001011010000111101011011110001101000101110000011001111010000110010101112222112111222211111122212211222211112211122221122121221111122111212222111111111111111111", "positions_angstrom": [[9.705, 2.914, 5.356], [5.353, 4.503, 6.767], [2.316, 9.972, 5.881], [6.819, 3.456, 10.525], [0.91, 6.389, 7.696], [9.438, 2.667, 13.42], [8.69, 0.363, 15.16], [0.956, 6.766, 6.097], [5.11, 6.374, 11.889], [6.154, 0.969, 7.962], [7.594, 1.298, 5.794], [10.492, 2.656, 8.506], [0.578, 3.699, 7.411], [7.105, 7.652, 10.296], [4.252, 2.054, 11.535], [1.956, 7.366, 10.042], [2.253, 10.066, 10.244], [9.18, 1.547, 6.133], [4.345, 1.608, 9.957], [6.654, 5.392, 6.387], [1.651, 4.078, 12.014], [8.592, 10.405, 10.305], [1.204, 1.643, 8.884], [7.511, 9.82, 11.482], [9.699, 7.361, 10.12], [8.443, 1.268, 16.51], [8.702, 3.312, 12.151], [7.882, 5.614, 7.393], [3.874, 9.891, 6.417], [2.011, 6.292, 8.882], [5.814, 5.913, 13.217], [5.649, 5.748, 10.479], [5.508, 2.968, 6.25], [3.483, 6.047, 11.845], [10.183, 0.298, 5.783], [0.75, 9.684, 6.346], [4.953, 0.424, 5.715], [8.432, 7.84, 9.366], [9.308, 1.839, 7.731], [2.873, 4.697, 11.146], [10.217, 10.414, 10.445], [2.326, 4.861, 9.614], [0.666, 5.363, 5.274], [6.073, 1.426, 6.397], [3.725, 6.947, 6.58], [9.153, 5.271, 6.548], [5.13, 4.514, 8.388], [2.045, 3.209, 14.463], [1.726, 2.727, 12.944], [10.303, 4.247, 6.09], [4.221, 5.457, 6.122], [9.739, 3.322, 9.787], [1.025, 0.058, 9.389], [0.314, 1.95, 12.91], [6.284, 4.602, 9.544], [3.804, 10.355, 7.981], [2.844, 1.713, 12.335], [2.442, 7.147, 5.644], [4.506, 8.368, 6.342], [0.769, 9.697, 7.979], [0.193, 8.203, 5.88], [6.3, 8.873, 10.886], [5.311, 9.689, 9.836], [7.91, 7.113, 8.043], [4.909, 0.551, 8.931], [5.142, 8.079, 11.755], [7.689, 4.542, 8.614], [4.122, 3.673, 11.338], [3.37, 6.848, 8.176], [7.352, 9.977, 14.902], [8.321, 9.466, 9.018], [8.371, 2.936, 10.622], [0.758, 6.77, 22.984], [0.749, 2.768, 21.416], [0.757, 5.293, 21.6], [4.256, 1.516, 22.997], [7.874, 9.546, 17.711], [4.222, 9.507, 19.172], [2.507, 5.62, 23.416], [0.472, 2.682, 19.222], [5.949, 4.12, 19.762], [0.988, 6.33, 14.325], [6.005, 4.179, 21.89], [6.007, 0.368, 23.423], [0.754, 1.513, 22.996], [7.753, 10.547, 21.602], [6.089, 9.191, 19.792], [2.453, 3.627, 19.698], [4.329, 8.94, 17.323], [2.688, 5.262, 16.167], [5.894, 5.254, 17.988], [4.605, 2.515, 19.275], [7.756, 6.769, 22.987], [4.252, 8.017, 21.409], [0.756, 10.548, 21.595], [0.783, 4.783, 15.381], [2.504, 2.81, 23.371], [7.751, 2.77, 21.411], [7.614, 4.168, 17.607], [0.298, 7.947, 15.568], [6.008, 8.059, 23.364], [7.755, 1.518, 22.995], [4.256, 10.544, 21.608], [2.506, 4.178, 21.895], [9.483, 4.094, 19.714], [3.698, 0.826, 18.722], [2.385, 9.144, 19.786], [9.603, 9.407, 19.722], [6.005, 9.431, 21.892], [9.505, 9.434, 21.881], [9.684, 10.671, 17.806], [2.615, 4.925, 18.169], [0.314, 8.922, 17.493], [4.256, 6.764, 22.992], [2.499, 8.062, 23.362], [9.498, 2.814, 23.373], [7.751, 8.019, 21.402], [0.729, 8.053, 19.237], [0.609, 4.202, 17.677], [9.507, 5.624, 23.414], [4.255, 5.293, 21.601], [4.156, 6.254, 18.515], [9.506, 8.065, 23.352], [3.556, 7.212, 16.637], [4.252, 2.766, 21.411], [2.504, 9.43, 21.887], [5.282, 6.169, 16.186], [2.334, 8.338, 15.494], [9.578, 6.88, 19.293], [9.748, 3.754, 14.541], [7.867, 8.313, 19.231], [9.507, 0.37, 23.412], [6.006, 5.618, 23.415], [1.831, 6.829, 18.074], [9.303, 1.582, 19.2], [9.172, 5.338, 18.087], [2.501, 0.368, 23.415], [7.324, 6.655, 18.218], [7.755, 5.297, 21.599], [0.758, 8.019, 21.398], [6.002, 2.81, 23.366], [9.504, 4.181, 21.896], [0.947, 1.309, 17.874], [4.31, 3.731, 17.675], [8.099, 1.402, 10.241], [5.288, 1.399, 15.567], [0.576, 7.931, 12.062], [2.759, 0.495, 16.136], [6.286, 0.87, 13.984], [10.151, 10.263, 15.524], [6.565, 0.735, 16.982], [9.55, 8.143, 14.14], [3.386, 8.63, 9.803], [4.683, 3.901, 14.772], [8.476, 1.437, 13.899], [7.732, 2.79, 19.347], [6.245, 1.634, 18.723], [9.901, 6.204, 16.374], [7.295, 7.364, 14.848], [5.435, 1.561, 12.444]]}, "run_times": ["melt and quench of 2 cells with the learned potential PET-MAD, 64 runs (160 atoms): 2,010 to 4,848 s each on 4 vCPUs (AMD EPYC, Intel Xeon).", "r²SCAN relaxation, 128 runs (160 atoms): 110 to 1,041 s each on 16 vCPUs (AMD EPYC, Intel Xeon).", "HSE06 single point, 4 runs (160 atoms): 398 to 559 s each on 16 vCPUs (AMD EPYC)."]}